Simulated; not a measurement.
{"formula": "SrAu2SiTe4", "space_group": "I222", "property": "surface energy and band edges", "of": {"face": "(0 1 0)", "termination": "AuTe2, with SrSi at 1.45 Å beneath it as cut"}, "method": {"name": "r²SCAN+rVV10 on a slab, with HSE06 for the band edges that are marked so", "program": "dft", "known_error": "In our tests on ten faces, ionisation energies were on average 0.4 eV off in HSE06 and 0.8 in r²SCAN, and up to 1.1 and 1.7 too low (MgO), and seven faces' affinities 0.3 and 0.4 eV off on average, and up to 0.9 and 1.2; the surface energy is untested."}, "notes": ["The cut breaks 6.7 Sr–Te (3.42 Å) bonds per nm², besides 6.7 Au–Te (3.29 Å) contacts, for the two new faces together.", "The slab is bare and stoichiometric. A learned potential (PET-OMat) chose its cut and starting positions, from which r²SCAN+rVV10 relaxed it, with its middle held. A reconstruction may have been missed.", "The remaining notes are on the crystal's structure and ground state.", "The ground state's two gaps alone don't show whether spin–orbit coupling has inverted the bands.", "Without spin–orbit coupling, a narrow gap in r²SCAN+rVV10 of a compound of Sb, Te, Hg or Tl can be too wide as well as too narrow."], "caution": "Some of these results are doubtful; see the notes after them.", "values": {"surface_energy_J_per_m2": 0.41, "ionisation_energy_eV": 4.75, "electron_affinity_eV": 4.54, "ionisation_energy_hse06_eV": 4.86, "electron_affinity_hse06_eV": 4.4, "gap_at_face_eV": 0.2, "tensile_surface_stress_averaged_over_directions_N_per_m": 1.2, "outer_atoms_move_out_from_slab_middle_A": {"Au": 0.06, "Te": 0.13}}, "structure": {"cell": {"a": 7.181, "b": 8.289, "c": 8.372}, "sites": [["Sr", "2a", 0, 0, 0], ["Au", "4h", 0.5, 0.3236, 0], ["Si", "2d", 0, 0.5, 0], ["Te", "8k", 0.2019, 0.3261, 0.1796]], "relaxed_in": "r²SCAN+rVV10", "starting_structure": "a calculated one from the Alexandria database", "slab": {"atoms": 40, "thickness_A": 20.7, "surface_cell": {"a": 7.18, "b": 8.37, "gamma": 90.0}}}, "ground_state": {"method": "r²SCAN+rVV10", "program": "dft", "energy_above_hull_meV_per_atom": 60, "magnetic_order": "none"}, "notes_on_the_results": {"notes": ["The values leave out spin–orbit coupling, which takes the crystal's gap from 0.20 to 0.18 eV, and can move both band edges. If it inverts the bands, the real face may have states that cross the gap."]}, "run_times": {"this_property": ["The learned potential PET-OMat, first guess at the structure, which DFT may not use (8 atoms): 9 s on 4 vCPUs (Intel Xeon).", "The learned potential PET-OMat, screening and relaxations of candidate slabs, 3 runs (at most 128 atoms): from 77 s (1 face) to 3.6 min (12 faces) on 16 vCPUs, summing to 6.8 min.", "r²SCAN+rVV10 relaxation in a fixed cell, 4 runs (12 k-points, cell with vacuum): from 24 s (24 atoms, 5 steps) to 50 s (40 atoms, 6 steps) on 16 vCPUs (AMD EPYC), summing to 2.5 min.", "r²SCAN+rVV10 single point, 7 runs: from 26 s (24 atoms, 16 k-points, cell with vacuum) to 2.8 min (48 atoms, 32 k-points, cell with vacuum) on 16 vCPUs, summing to 6.6 min.", "r²SCAN+rVV10 single point, 5 runs: from 25 s (8 atoms, 144 k-points) to 58 s (8 atoms, 156 k-points) on 4 vCPUs, summing to 2.7 min.", "r²SCAN+rVV10 single point with band energies, 2 runs (40 atoms, 16 k-points, bands at 16 k-points, cell with vacuum): 65 to 67 s each on 16 vCPUs.", "r²SCAN+rVV10 single point with band energies, 2 runs (8 atoms, bands at 1 k-point): 19 s (4×4×4 k-mesh) and 26 s (96 k-points) on 4 vCPUs (Intel Xeon).", "HSE06 single point (8 atoms, 4×4×4 k-mesh): 23 s on 16 vCPUs (AMD EPYC).", "HSE06 single point with band energies (8 atoms, 4×4×4 k-mesh, bands at 4 k-points): 51 s on 16 vCPUs (AMD EPYC).", "HSE06 single point, 2 runs (24 atoms, 6 k-points, cell with vacuum): 56 to 71 s each on 16 vCPUs (AMD EPYC).", "Together these used 6.0 vCPU-hours.", "These runs were for 3 cuts of its faces together."]}}